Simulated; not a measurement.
{"formula": "Nb2Si", "space_group": "P-62m", "property": "Bader charges", "method": {"name": "r²SCAN, with Bader's analysis of the density", "program": "our DFT code", "known_error": "In our tests on over 100 crystals, our DFT code's and VASP's mean charges of an element differed by 0.01 e in the median, and by about 0.3 e at most, in perchlorates, where our DFT code's match a calculation with all the electrons."}, "notes": ["Sites are numbered by element in the order of the structure's list, and are given only where an element's atoms differ by 0.05 e or more.", "A Bader charge is not an oxidation state: in a salt it's usually smaller, and in an alloy it also counts how the atoms share the space.", "Our own script averages the atoms' charges, and gives any maximum of the density on a bond between two like atoms of a non-metal or metalloid to those atoms.", "Electrons between the atoms, as in an electride, count as an atom's unless the density has a maximum there."], "structure": {"cell": {"a": 7.068, "c": 3.424}, "sites": [["Nb", "3f", 0.4061, 0, 0], ["Nb", "3g", 0.7378, 0, 0.5], ["Si", "1a", 0, 0, 0], ["Si", "2d", "1/3", "2/3", 0.5]], "relaxed_in": "r²SCAN", "starting_structure": "a calculated one from the Open Quantum Materials Database"}, "values": {"mean_charges_e": {"Nb": 0.67, "Si": -1.35}, "charges_of_unlike_sites_e": {"Nb1": 0.77, "Nb2": 0.58}, "mean_basin_volumes_Å3": {"Nb": 15.7, "Si": 18.1}}, "ground_state": {"method": "r²SCAN", "program": "our DFT code", "energy_above_hull_meV_per_atom": 111, "magnetic_order": "none"}, "notes_on_the_results": {"notes": ["The remaining notes are on the crystal's structure and ground state.", "Another structure of this formula, one built by analogy with a form of Ta₂Si, in space group I4/mcm, lies 86 meV per atom below the crystal."]}, "run_times": {"this_property": ["Our DFT code, r²SCAN single point with Bader charges (9 atoms, 735 k-points): 32 s on 4 vCPUs (AMD EPYC)."]}}